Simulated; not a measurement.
{"material": "amorphous SiO₂/largely crystalline HfO₂ with an oxide layer of 50% Gd and 50% Nb", "family": "dipole layers between amorphous silica and largely crystalline hafnia", "design": {"dopant": "Nb", "codopant": "Gd", "share": 50}, "added_cations_1e14_per_cm2": {"Gd": 3.63, "Nb": 3.63}, "method": "Learned potentials made this structure. NEP89 quenched the two films, and PET-MAD relaxed them, and then, with every mass set to 25 u, melted the middle of the stack at 5000 K, held it at 3200 K for 4.5 ps, cooled it to 1400 K in 9 ps and then to 100 K, and relaxed it. r²SCAN in VASP at 420 eV (PAW, Γ point, dipole correction) then relaxed it for up to 12 steps, towards 0.12 eV/Å. Atoms tagged 0 stayed where the potentials put them, and those tagged 2 moved as one body. A threshold shift is the vacuum step of a blank, which is the same stack with a layer of HfO₂, less this stack's. The learned potential is poor for open 4f shells, so it melted Y in place of Gd, and only the DFT relaxation tells the two apart. There Gd is trivalent, with its 4f electrons held in the core, so their levels are left out of the gap. Our DFT code has no PAW file of Eu, Gd or Yb with 4f in the core, so VASP calculated these cells. The undoped ones are our DFT code's.", "check_against_measurements": "This method missed its check: for six elements, differences between mean shifts were 0.32 V off, where 0.25 was allowed and predicting no change gives 0.44. That supports a large change's direction, and not its size. The other quantities are unchecked. Measured with Gd alone, in other stacks: about −0.35 V from a cap of unknown dose, though +0.11 V without the gate's silicon overlayer (Caraveo-Frescas et al., Applied Physics Letters, 2012). No measured shift was compared for Nb.", "limits": "There is no silicon channel, gate metal or fixed charge, and the layer was put at the interface by hand. The potentials have no explicit long-range electrostatics. PET-MAD's energies favour large dipoles more than r²SCAN's do, so it probably exaggerates differences between layers. The slab's free faces can set its gap. The melt's height is fixed by an assumed volume for each oxide, which the added thickness mostly repeats.", "note": "This is one small glass. Its step scatters from glass to glass by 0.6 to 1.2 V, depending on the layer, so only the mean of many is a prediction. A state's shares are of its weight inside VASP's PAW spheres, and another division would give other shares.", "zero_of_the_shifts": "The blank only adds HfO₂ to HfO₂, which should shift nothing, yet its vacuum step lies 0.26 ± 0.05 V from that of the stack with no layer, for an unknown cause. So the zero of these shifts is unsure by about that much, and those from the blank were mostly more negative than the measured ones. This layer's mean shift is negative from the blank and positive from the stack with no layer, so the calculation doesn't show which way it moves a threshold.", "threshold_shift_of_all_cells_V": {"mean": -0.213, "standard_error": 0.074, "cells": 127, "mean_from_the_stack_with_no_layer": 0.05}, "r2SCAN": {"vacuum_step_hafnia_less_silica_eV": -2.369, "slab_gap_eV": 2.456, "highest_filled_state_shares": {"Si": 0.0, "O": 0.93, "Hf": 0.0, "Nb": 0.0, "Gd": 0.06}, "lowest_empty_state_shares": {"Si": 0.0, "O": 0.16, "Hf": 0.09, "Nb": 0.74, "Gd": 0.01}, "threshold_shift_V": 0.753, "largest_force_left_eV_per_angstrom": 0.228, "dopants": {"Gd": {"effective_coordination_number": 4.53, "oxygen_bond_angstrom": 2.274, "share_of_its_oxygens_on_Si": 0.47, "share_of_its_oxygens_on_Hf": 0.33}, "Nb": {"effective_coordination_number": 4.75, "oxygen_bond_angstrom": 1.954, "share_of_its_oxygens_on_Si": 0.25, "share_of_its_oxygens_on_Hf": 0.6}}, "Si_O_Si_bridges": 41, "oxygens_on_one_Si": 14, "O_O_bonds": 0}, "structure_from_the_learned_potentials": {"cell_angstrom": [10.5, 10.5, 30.0], "elements": "Si O Si O O O O O O Si O O O O Si Si O Si O Si O O O O Si O Si Si O O Si O O Si Si Si O O O Si O Si O O O Si Si Si Si O O O O O O O O O O O Si Si O O Si O O Si O O O O Hf O O O O O O O O O O O Hf Hf Hf O Hf O O O O O Hf Hf O O Hf O Hf O O O Hf O O O O Hf Hf O O Hf O O O O Hf Hf O O Hf Hf O O Hf O O Hf O O O Hf Hf O O O Hf O Hf O Hf O O O Nb Nb Nb O O O O O O O Gd Gd Gd Gd Nb O O O O O O O", "tags": "111010101100101011100001100001100000100110101101111001101110001000011100111121222112111212221112212122221211222122212111211211122111122112212222111111111111111111111111", "positions_angstrom": [[2.488, 8.347, 11.839], [10.388, 1.074, 10.552], [1.162, 10.444, 13.849], [9.895, 1.526, 6.404], [2.668, 3.625, 12.911], [2.95, 8.216, 5.682], [1.793, 9.534, 12.684], [3.954, 6.67, 9.107], [5.541, 6.524, 14.004], [5.166, 0.808, 13.032], [7.539, 0.433, 5.636], [5.524, 9.154, 5.607], [1.402, 7.142, 11.86], [8.316, 4.594, 8.048], [6.482, 9.512, 11.106], [4.426, 3.384, 8.93], [9.711, 3.164, 12.127], [7.214, 4.71, 9.232], [2.026, 2.379, 10.657], [0.412, 2.685, 6.947], [1.203, 8.597, 7.593], [1.874, 0.763, 8.572], [1.94, 2.366, 6.531], [6.959, 6.117, 9.931], [8.784, 4.386, 11.605], [10.326, 4.081, 6.382], [7.068, 9.426, 6.077], [8.041, 10.284, 8.677], [0.317, 2.795, 8.576], [5.516, 8.52, 10.234], [9.947, 1.572, 12.054], [9.375, 7.399, 7.628], [2.1, 6.208, 7.176], [9.219, 7.242, 6.01], [4.06, 9.236, 6.337], [2.875, 1.327, 7.382], [8.77, 0.661, 12.583], [3.12, 4.274, 8.602], [8.546, 5.795, 5.685], [7.27, 7.955, 16.464], [3.878, 7.923, 12.546], [1.636, 7.568, 6.404], [7.027, 8.657, 12.364], [5.764, 4.244, 8.577], [7.892, 3.753, 10.381], [3.226, 2.745, 11.652], [8.265, 1.59, 6.513], [4.166, 8.265, 9.367], [0.444, 6.606, 10.661], [4.411, 3.175, 10.6], [7.685, 10.036, 10.188], [0.289, 7.352, 5.477], [3.415, 0.221, 6.338], [9.797, 5.604, 11.126], [2.912, 8.774, 10.301], [9.588, 9.929, 8.341], [8.345, 8.189, 15.221], [3.733, 1.496, 12.654], [5.694, 0.335, 11.576], [7.849, 1.303, 8.091], [10.303, 8.498, 8.391], [2.657, 5.803, 8.651], [1.417, 5.829, 9.648], [7.112, 9.356, 7.709], [8.732, 4.411, 6.504], [4.313, 8.902, 7.888], [8.168, 8.371, 5.476], [1.008, 1.727, 9.588], [0.708, 1.352, 13.123], [10.408, 7.954, 9.911], [4.19, 2.051, 8.027], [7.878, 3.098, 6.011], [4.334, 9.889, 19.328], [2.126, 6.152, 18.86], [0.614, 0.824, 20.785], [7.826, 6.097, 20.84], [0.748, 4.33, 24.523], [4.316, 3.289, 20.538], [4.25, 4.33, 24.523], [0.749, 9.579, 24.524], [9.501, 1.921, 22.514], [5.171, 9.978, 13.992], [0.974, 8.686, 20.424], [7.749, 9.578, 24.523], [7.676, 9.915, 19.172], [2.62, 7.126, 17.086], [6.052, 7.201, 20.403], [4.251, 9.579, 24.523], [2.573, 7.386, 20.423], [6.0, 9.896, 22.704], [5.998, 1.923, 22.514], [9.501, 9.896, 22.703], [7.718, 0.87, 20.862], [7.949, 3.747, 16.836], [0.781, 4.699, 19.369], [2.499, 8.428, 24.094], [4.246, 7.138, 24.461], [4.227, 8.566, 20.797], [9.5, 3.179, 24.096], [7.657, 3.34, 19.989], [4.25, 5.764, 22.993], [7.752, 4.329, 24.524], [7.752, 7.137, 24.464], [4.251, 1.889, 24.471], [9.514, 7.35, 20.389], [2.499, 4.648, 22.705], [8.05, 1.222, 15.802], [3.025, 8.516, 18.46], [9.5, 4.643, 22.701], [6.0, 3.178, 24.097], [9.5, 8.428, 24.095], [0.746, 6.092, 20.928], [0.75, 7.137, 24.468], [4.251, 0.517, 22.998], [2.494, 7.174, 22.51], [4.179, 6.004, 20.696], [0.75, 1.888, 24.469], [5.42, 3.228, 18.2], [9.956, 8.854, 16.448], [7.912, 4.931, 18.409], [2.502, 1.926, 22.516], [4.271, 0.787, 20.859], [9.391, 2.26, 20.395], [2.5, 3.18, 24.098], [0.47, 10.459, 17.264], [5.988, 0.669, 18.893], [2.556, 2.171, 20.408], [6.001, 4.646, 22.706], [6.001, 7.172, 22.512], [6.004, 2.16, 20.3], [5.948, 8.642, 18.953], [6.024, 5.599, 19.082], [2.314, 0.557, 14.825], [7.751, 0.514, 22.996], [0.749, 5.766, 22.994], [9.711, 8.778, 18.804], [3.906, 5.502, 17.225], [7.75, 1.887, 24.466], [0.751, 0.516, 22.997], [9.636, 5.928, 18.932], [7.752, 5.763, 22.994], [9.503, 7.171, 22.512], [6.0, 8.429, 24.094], [2.501, 9.9, 22.706], [2.478, 3.579, 18.877], [7.807, 5.041, 12.686], [4.686, 8.051, 14.357], [4.33, 4.589, 18.799], [2.463, 2.489, 14.566], [0.715, 7.402, 16.673], [5.764, 8.295, 16.028], [1.023, 2.967, 15.625], [2.467, 0.538, 19.078], [9.895, 3.394, 18.627], [7.905, 9.292, 17.25], [10.424, 9.784, 14.677], [7.788, 10.262, 14.135], [9.741, 2.148, 16.759], [6.316, 2.624, 15.86], [6.506, 6.524, 11.968], [0.623, 10.186, 19.186], [7.826, 8.554, 20.606], [6.205, 1.732, 13.84], [7.6, 6.613, 17.272], [4.004, 2.768, 15.456], [3.113, 7.772, 15.276], [0.749, 3.299, 20.802], [9.368, 0.83, 18.932]]}, "structure_after_r2SCAN": {"cell_angstrom": [10.5, 10.5, 30.0], "elements": "Si O Si O O O O O O Si O O O O Si Si O Si O Si O O O O Si O Si Si O O Si O O Si Si Si O O O Si O Si O O O Si Si Si Si O O O O O O O O O O O Si Si O O Si O O Si O O O O Hf O O O O O O O O O O O Hf Hf Hf O Hf O O O O O Hf Hf O O Hf O Hf O O O Hf O O O O Hf Hf O O Hf O O O O Hf Hf O O Hf Hf O O Hf O O Hf O O O Hf Hf O O O Hf O Hf O Hf O O O Nb Nb Nb O O O O O O O Gd Gd Gd Gd Nb O O O O O O O", "tags": "111010101100101011100001100001100000100110101101111001101110001000011100111121222112111212221112212122221211222122212111211211122111122112212222111111111111111111111111", "positions_angstrom": [[2.515, 8.337, 11.822], [10.372, 1.079, 10.546], [1.245, 10.496, 13.825], [9.895, 1.526, 6.404], [2.679, 3.755, 12.826], [2.95, 8.216, 5.682], [1.926, 9.548, 12.715], [3.954, 6.67, 9.107], [5.581, 6.553, 14.086], [5.115, 0.891, 12.922], [7.539, 0.433, 5.636], [5.524, 9.154, 5.607], [1.395, 7.169, 11.869], [8.316, 4.594, 8.048], [6.453, 9.538, 11.08], [4.426, 3.384, 8.93], [9.704, 3.191, 12.146], [7.217, 4.695, 9.22], [2.0, 2.427, 10.619], [0.412, 2.685, 6.947], [1.203, 8.597, 7.593], [1.874, 0.763, 8.572], [1.94, 2.366, 6.531], [7.004, 6.119, 9.905], [8.762, 4.404, 11.607], [10.326, 4.081, 6.382], [7.068, 9.426, 6.077], [8.041, 10.284, 8.677], [0.317, 2.795, 8.576], [5.514, 8.521, 10.216], [9.943, 1.598, 12.042], [9.375, 7.399, 7.628], [2.1, 6.208, 7.176], [9.219, 7.242, 6.01], [4.06, 9.236, 6.337], [2.875, 1.327, 7.382], [8.76, 0.716, 12.612], [3.12, 4.274, 8.602], [8.546, 5.795, 5.685], [7.269, 8.206, 16.44], [3.917, 7.841, 12.477], [1.636, 7.568, 6.404], [6.941, 8.698, 12.376], [5.764, 4.244, 8.577], [7.906, 3.743, 10.37], [3.193, 2.813, 11.599], [8.265, 1.59, 6.513], [4.163, 8.263, 9.353], [0.44, 6.615, 10.67], [4.416, 3.203, 10.593], [7.692, 10.028, 10.193], [0.289, 7.352, 5.477], [3.415, 0.221, 6.338], [9.79, 5.623, 11.166], [2.911, 8.778, 10.287], [9.588, 9.929, 8.341], [8.367, 8.36, 15.212], [3.671, 1.566, 12.597], [5.643, 0.377, 11.479], [7.849, 1.303, 8.091], [10.303, 8.498, 8.391], [2.657, 5.803, 8.651], [1.426, 5.837, 9.668], [7.112, 9.356, 7.709], [8.732, 4.411, 6.504], [4.313, 8.902, 7.888], [8.168, 8.371, 5.476], [0.994, 1.723, 9.576], [0.746, 1.367, 13.058], [10.4, 7.954, 9.913], [4.19, 2.051, 8.027], [7.878, 3.098, 6.011], [4.3, 10.224, 19.239], [2.16, 6.439, 18.82], [0.581, 1.196, 20.685], [7.794, 6.464, 20.764], [0.718, 4.73, 24.414], [4.279, 3.632, 20.478], [4.22, 4.731, 24.414], [0.719, 9.98, 24.415], [9.471, 2.321, 22.405], [5.1, 10.081, 13.891], [0.959, 9.02, 20.342], [7.72, 9.978, 24.414], [7.633, 10.247, 19.057], [2.616, 7.397, 17.041], [6.034, 7.558, 20.307], [4.221, 9.979, 24.414], [2.555, 7.736, 20.33], [5.97, 10.296, 22.595], [5.968, 2.323, 22.405], [9.471, 10.296, 22.594], [7.692, 1.22, 20.757], [7.93, 4.051, 16.791], [0.76, 5.029, 19.311], [2.469, 8.829, 23.985], [4.216, 7.539, 24.352], [4.194, 8.931, 20.709], [9.471, 3.579, 23.987], [7.632, 3.677, 19.931], [4.22, 6.164, 22.884], [7.722, 4.73, 24.415], [7.722, 7.537, 24.355], [4.221, 2.289, 24.361], [9.487, 7.682, 20.293], [2.47, 5.048, 22.596], [7.984, 1.536, 15.701], [3.01, 8.823, 18.384], [9.471, 5.043, 22.592], [5.97, 3.579, 23.988], [9.471, 8.828, 23.986], [0.73, 6.458, 20.834], [0.72, 7.537, 24.358], [4.222, 0.917, 22.889], [2.464, 7.575, 22.401], [4.165, 6.374, 20.632], [0.721, 2.288, 24.36], [5.433, 3.522, 18.182], [9.958, 9.033, 16.4], [7.898, 5.213, 18.372], [2.472, 2.326, 22.406], [4.246, 1.149, 20.756], [9.373, 2.59, 20.295], [2.47, 3.581, 23.989], [0.439, 10.703, 17.156], [5.959, 0.982, 18.817], [2.52, 2.51, 20.313], [5.971, 5.046, 22.596], [5.971, 7.572, 22.403], [5.967, 2.499, 20.189], [5.912, 8.974, 18.858], [6.011, 5.922, 19.042], [2.347, 0.683, 14.812], [7.721, 0.914, 22.887], [0.72, 6.166, 22.885], [9.685, 9.057, 18.714], [3.894, 5.784, 17.125], [7.72, 2.287, 24.357], [0.722, 0.916, 22.888], [9.607, 6.221, 18.895], [7.722, 6.163, 22.885], [9.473, 7.572, 22.403], [5.97, 8.829, 23.984], [2.471, 10.3, 22.597], [2.427, 3.879, 18.806], [7.728, 5.029, 12.663], [4.707, 8.127, 14.301], [4.314, 4.912, 18.748], [2.459, 2.626, 14.49], [0.717, 7.605, 16.673], [5.783, 8.54, 15.955], [0.994, 3.171, 15.499], [2.452, 0.87, 18.995], [9.864, 3.715, 18.572], [7.884, 9.599, 17.156], [10.519, 9.835, 14.652], [7.662, 10.403, 14.156], [9.694, 2.465, 16.664], [6.318, 3.012, 15.606], [6.394, 6.54, 11.912], [0.603, 10.505, 19.074], [7.8, 8.9, 20.484], [6.15, 1.844, 13.697], [7.598, 6.908, 17.302], [4.0, 2.969, 15.407], [3.1, 7.941, 15.214], [0.714, 3.66, 20.74], [9.328, 1.147, 18.823]]}, "run_times": ["melt and quench of 2 cells with the learned potential PET-MAD, 64 runs (168 atoms): 2,176 to 6,065 s each on 4 vCPUs (AMD EPYC, Intel Xeon).", "r²SCAN relaxation in VASP, 128 runs (168 atoms): 936 to 8,833 s each on 16 vCPUs (AMD EPYC, Intel Xeon).", "HSE06 single point in VASP, 4 runs (168 atoms): 1,689 to 2,091 s each on 16 vCPUs (AMD EPYC)."]}